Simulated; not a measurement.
{"formula": "WO2F", "space_group": "Pc", "property": "electric field gradients and quadrupole couplings", "method": {"name": "r²SCAN+U (U = 3 eV on W)", "program": "dft", "known_error": "In our tests on 74 crystals, none a known magnet or with a U, 83 quadrupole couplings lay typically 10% from the measured ones, but small ones can be far off, and in four salts with nearly degenerate d orbitals Fe's Mössbauer splittings were mostly 1.6 to 3 times too large."}, "notes": ["The gradients are for atoms at rest. Vzz is the tensor's principal value of largest size. A coupling is the size of eQVzz/h, for the isotope's tabulated quadrupole moment Q (Stone, IAEA, INDC(NDS)-0833, 2021). A site's number counts its element's sites in the structure's order.", "Spin–orbit coupling is left out, which can move the gradients at and beside W. In our tests it moved some heavy elements' by next to nothing, and Bi's in Bi₂Se₃ by over half.", "We haven't compared a gradient at W1 and W2 with measurement, so the known error doesn't cover it.", "The gradients are those of the magnetic state, whose order, uneven filling of the orbitals or slight distortion can give a site a gradient or an asymmetry that the structure's symmetry forbids. Where it makes a site's atoms differ, the largest is given. An NQR line leaves out the hyperfine field of that order, which would split it.", "The remaining notes are on the crystal's structure and ground state.", "The gap in r²SCAN+U may be too narrow, but a U on Mo or W can also open a gap in a crystal that is really a metal.", "The magnetic orders were compared without spin–orbit coupling, which is strong on W, and can change which is lowest.", "r²SCAN+U can choose the wrong magnetic order, or give one to a crystal that really has none.", "A U can give moments to a compound with one d electron that really has none, as it does the metal SrVO₃, and VO₂, whose ions really pair.", "With a U, an order of the d orbitals can distort a crystal far more than it really does."], "caution": "Some of these results are doubtful; see the notes after them.", "structure": {"cell": {"a": 5.536, "b": 5.561, "c": 9.344, "beta": 126.29}, "sites": [["W", "2a", 0, 0.2233, 0], ["W", "2a", 0.4446, 0.2761, 0.4994], ["O", "2a", 0.1778, 0.0429, 0.4987], ["O", "2a", 0.2297, 0.25, 0.2543], ["O", "2a", 0.2395, 0.4558, 0.9977], ["O", "2a", 0.7143, 0.2511, 0.7456], ["F", "2a", 0.6878, 0.0219, 0.0011], ["F", "2a", 0.7453, 0.4992, 0.0024]], "relaxed_in": "r²SCAN+U (U = 3 eV on W)", "starting_structure": "a calculated one from the Alexandria database"}, "values": {"sites": {"W1": {"Vzz_1e21_V_per_m2": -32.6, "asymmetry": 0.76}, "W2": {"Vzz_1e21_V_per_m2": -38.5, "asymmetry": 0.19}, "O1": {"Vzz_1e21_V_per_m2": 4.39, "asymmetry": 0.04, "Vzz_axis": "towards a neighbouring W", "isotope": "17O", "quadrupole_coupling_size_MHz": 2.72, "highest_NQR_line_MHz": 0.816}, "O2": {"Vzz_1e21_V_per_m2": 2.86, "asymmetry": 0.99, "isotope": "17O", "quadrupole_coupling_size_MHz": 1.77, "highest_NQR_line_MHz": 0.469}, "O3": {"Vzz_1e21_V_per_m2": 4.92, "asymmetry": 0.4, "Vzz_axis": "towards a neighbouring W", "isotope": "17O", "quadrupole_coupling_size_MHz": 3.04, "highest_NQR_line_MHz": 0.887}, "O4": {"Vzz_1e21_V_per_m2": 3.31, "asymmetry": 0.34, "Vzz_axis": "at 16° to its shortest bond (to W)", "isotope": "17O", "quadrupole_coupling_size_MHz": 2.05, "highest_NQR_line_MHz": 0.601}, "F1": {"Vzz_1e21_V_per_m2": 13.2, "asymmetry": 0.18}, "F2": {"Vzz_1e21_V_per_m2": 13.3, "asymmetry": 0.04}}}, "ground_state": {"method": "r²SCAN+U", "program": "dft", "energy_above_hull_meV_per_atom": 0, "magnetic_order": "antiferromagnetic"}, "notes_on_the_results": {"notes": ["By Löwdin's projections, O1's p orbital along the axis of Vzz holds 1.55 electrons, and the two across it 1.66 each on average; O3's p orbital along the axis of Vzz holds 1.54 electrons, and the two across it 1.67 each on average; O4's p orbital along the axis of Vzz holds 1.58 electrons, and the two across it 1.67 each on average. These counts move charge from anions to cations, so they compare only between sites with like neighbours, and to about 0.03 electron. In our tests an imbalance of under 0.2 electron followed the gradient poorly.", "Where the asymmetry is near 1, Vzz's sign and axis say little.", "The remaining notes are on the crystal's structure and ground state.", "The crystal's structure is within 0.1 Å of space group Pmn2_1.", "The crystal's relaxation began in space group Cc with 8 atoms in the primitive cell, and didn't keep that symmetry.", "The lowest calculated mixture of competing phases rests on the fitted energy of W, with which that metal's compounds are usually off by 0.1 eV for each of its atoms, and seldom by over 0.3. Alloys and other metal-rich compounds of W are left out in r²SCAN+U, and one of them might lower the mixture.", "Against the structure on which the magnetic orders were first compared, the lowest one's relaxation shifts atoms by up to 0.32 Å.", "The electrons with a U may settle in several states, and this is the lowest that a search found in this cell.", "The ground state's band edges weren't searched for again with spin–orbit coupling, so its gap with that may be too wide."]}, "run_times": {"this_property": ["r²SCAN+U single point with electric field gradients (32 atoms, 100 k-points, spin-polarised): 2.6 min on 16 vCPUs (Intel Xeon).", "r²SCAN+U single point (32 atoms, 100 k-points, spin-polarised): 97 s on 16 vCPUs (AMD EPYC).", "Together these used 68 vCPU-minutes."]}}